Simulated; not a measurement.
{"formula": "LiCuF4", "space_group": "P2_1/c", "property": "magnetic ground state among collinear orders", "method": {"name": "r²SCAN", "program": "dft", "known_error": "On insulators without a U in our tests, it told rightly whether a magnet has a net moment or is an antiferromagnet in 124 of 135, missed measured ordered moments by 0.4 μB on average, and gave an order to 9 of 22 that really have none. Its competing phases and elements may have used any of our builds. Put on one zero, their energies agreed within 0.13 meV per atom in nine of ten, but about one magnetic run in fifty ended in another state."}, "notes": ["In our tests on oxides and fluorides of Cu or Ag that is beyond divalent, the gap in r²SCAN was typically 45 to 65% narrower than HSE06's, which may itself be too wide."], "structure": {"cell": {"a": 5.562, "b": 4.719, "c": 5.785, "beta": 119.79}, "sites": [["Li", "2a", 0, 0, 0], ["Cu", "2d", 0.5, 0, 0.5], ["F", "4e", 0.1835, 0.1906, 0.3619], ["F", "4e", 0.3458, 0.7085, 0.7063]], "relaxed_in": "r²SCAN", "starting_structure": "a calculated one from the Materials Project"}, "values": {"magnetic_order": "none", "kind_of_order_is_decided_in_this_method": true, "net_moment_μB_per_formula_unit": 0.0}, "ground_state": {"method": "r²SCAN", "program": "dft", "energy_above_hull_meV_per_atom": 56}, "notes_on_the_results": {"notes": ["The crystal lies 56 meV per atom above another structure of this formula, one from the Materials Project in space group P2_1/c too but with its atoms arranged differently.", "No lower state came from starting with parallel or opposed spins."]}}